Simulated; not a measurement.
{"formula": "CsAgSrCl4", "space_group": "P2_1/m", "property": "effective masses", "method": {"name": "r²SCAN+rVV10 without spin–orbit coupling or phonons, as the bare bands' conductivity masses, averaged over each edge's carriers at 300 K", "program": "The DFT code and BoltzTraP2 26.3.1", "known_error": "In our tests against HSE06 with spin–orbit coupling, r²SCAN's mean masses were 8% off for the electrons of 12 semiconductors and 13% off for the holes of nine, which were mostly too light."}, "notes": ["A carrier's mass is the harmonic mean over directions.", "The distance to the next band is the least at one k-point, among the states within 0.1 eV of the edge.", "Coordinates of k are in the reciprocal axes of the conventional cell.", "The remaining notes are on the crystal's structure and ground state.", "r²SCAN+rVV10 puts Cu's and Ag's filled d levels too high, so such a compound's gap is typically 1 to 2 eV too narrow, and can close."], "values": {"electron_mass_mₑ": 0.47, "electron_masses_by_direction_mₑ": {"at 2° from the normal to the bc plane": 0.49, "across that direction": 0.46}, "electron_density_of_states_mass_mₑ": 0.46, "effective_density_of_conduction_states_at_300_K_per_cm3": 7.8e+18, "conduction_bottom_at": "Γ", "distance_to_the_next_conduction_band_eV": 1.17, "hole_mass_mₑ": 2.2, "hole_masses_by_direction_mₑ": {"along b": 0.8, "at 9° from a": 14, "at 9° from the normal to the ab plane": 44}, "hole_density_of_states_mass_mₑ": 5.4, "effective_density_of_valence_states_at_300_K_per_cm3": 3.1e+20, "valence_top_at": "zone-boundary point k = (0.5, 0, 0)", "distance_to_the_next_valence_band_eV": 0.02}, "structure": {"cell": {"a": 6.923, "b": 6.912, "c": 9.413, "beta": 110.76}, "sites": [["Cs", "2e", 0.2693, 0.25, 0.4464], ["Ag", "2e", 0.7319, 0.25, 0.8101], ["Sr", "2e", 0.2705, 0.25, 0.946], ["Cl", "2e", 0.9337, 0.25, 0.6406], ["Cl", "2e", 0.9639, 0.25, 0.0892], ["Cl", "4f", 0.4634, 0.5134, 0.7938]], "relaxed_in": "r²SCAN+rVV10", "starting_structure": "a calculated one from the Alexandria database"}, "ground_state": {"method": "r²SCAN+rVV10", "program": "dft", "energy_above_hull_meV_per_atom": 60, "magnetic_order": "none"}, "run_times": {"this_property": ["r²SCAN+rVV10 single point with band energies, 5 runs (14 atoms, 24 k-points): from 15 s (bands at 42 k-points) to 32 s (bands at 320 k-points) on 16 vCPUs, summing to 1.9 min.", "r²SCAN+rVV10 single point with band energies, 2 runs (14 atoms, 24 k-points): 13 s (bands at 1 k-point) and 14 s (bands at 5 k-points) on 4 vCPUs (Intel Xeon).", "BoltzTraP2, band interpolation and Boltzmann transport (14 atoms, 5 bands, 488 irreducible k-points): 11 s on 4 vCPUs (Intel Xeon).", "Together these used 32 vCPU-minutes."]}}